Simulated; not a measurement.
{"fragment": "NO", "formula": "NO", "covered_by": "C2H5*, 5 in the cell, or 4.9 a nm²", "face": "Ru(0001)", "about": "Part of a network of reactions for the thermal atomic layer deposition of Ru on itself. The slab was cut from the crystal at rev-vdW-DF2's lattice (a = 2.711, c = 4.276 Å), and is 6.4 Å thick, with its lowest 50% of atoms held. In rev-vdW-DF2's tests of this slab with Cl, CO and an adatom, a finer k-mesh than the energies' moved an energy of adsorption by up to 0.01 eV (0.5%), a wider cell (where the site was the same) by 0.01 eV (0.6%), and more held layers by 0.07 eV (3.3%), where the percentages are of those energies' mean size.", "method": "Plane-wave PAW DFT in our DFT code. rev-vdW-DF2 made the structures and vibrations, from starts that learned potentials proposed, and r²SCAN+rVV10, optB88-vdW and RPBE are single points on those structures. optB88-vdW is close kin to rev-vdW-DF2, so their agreement shows little. RPBE has no dispersion, so it binds large fragments too weakly, to the slab and to each other. A star marks what is adsorbed. Energies are electronic, with no zero-point energy unless they say so. PET-MAD ran with D3 dispersion. The slab is Ru64, with its lowest 32 atoms held, in a cell of 1.02 nm² by 22.5 Å, with a dipole correction. Its k-mesh is 2×2 shifted for structures and 3×3 shifted for energies, which are extrapolated from a Gaussian smearing of 0.2 eV. Each energy had a search for lower electronic states. rev-vdW-DF2's also tested for a magnet, and the other methods have spin only where it found one. In a bond or a structure the slab's atoms are marked (s) and the layer's (l), and z is from the slab's highest atom under the layer alone. Atoms count as bonded within 1.22 times the sum of their covalent radii plus 0.1 Å, and hollows of different stacking aren't told apart. Wavenumbers are with the slab held still, so by the reduced mass the stretch of a bond to one of its atoms is too low, by up to about half where that atom is much the lighter. The layer is held still too, so the stretch of a heavy atom's bond to one of its light atoms can be several times too low. The layer's copies are spectators, and whatever the equation names is added to them. Every structure has that same count, which stay whole on the slab but are arranged anew, and its energy is taken against the layer alone, as its own search arranged it, which needn't be the lowest way. What is added can squeeze the spectators into the rest of a small cell, which can cost more than on a wide face at this coverage. Only a metal atom that is added, bare or in a complex, may bond to spectators, and not if one of its ligands is their like. Any other bond to one counts as another species, and so as another step. Whether such a layer would form, or last at a process's temperature, isn't tested here.", "the_layer_alone_in_rev-vdW-DF2": {"copies_by_their_bonds": {"C to 3 Ru; H to 1 Ru": 2, "C to 2 Ru": 1, "C to 3 Ru; H to 1 Ru (×2)": 1, "C to 1 Ru": 1}}, "known_errors": ["Against 9 binding energies of H, O and small molecules on Ru, Rh and Ir, derived from measurements, the mean absolute error was 0.33 eV (29% of the mean size) in rev-vdW-DF2, 0.49 (43%) in r²SCAN+rVV10, 0.33 (29%) in optB88-vdW and 0.29 (25%) in RPBE. In rev-vdW-DF2, all of them were too strong. RPBE's error is mostly that of NH₃ and two alkanes, which it binds too weakly or not at all. In rev-vdW-DF2, 7 differences between them of over 0.2 eV (0.61 on average) were 25% off, and 100% had the right sign. So rev-vdW-DF2 missed our pass mark (0.2 eV and 25%, with differences under 50% off and 85% right in sign). Trends between faces are barely tested. No measured case had a halogen, a precursor or a large ligand, or was on Mo or a compound.", "That check is of clean faces. Among spectators only two values were checked, water's binding among O on Ru and CO's barrier to burning among O on Rh (with 0.44 of a layer, against the measured 0.5), and the mean absolute error was 0.18 eV (20% of the mean size) in rev-vdW-DF2, 0.33 (37%) in r²SCAN+rVV10, 0.18 (21%) in optB88-vdW and 0.27 (30%) in RPBE. These are too few for a pass.", "A lower arrangement may exist. A fragment that is no step's reactant has seldom had such a start.", "Of 161 random states and tops on covered faces, a search twice as long from another seed found one lower by over 0.1 eV for 29 (18%), by 1.12 eV at most, and only a higher one for 25. It found one for 1 of the 2 that had none.", "In 14 random cases with no spin in the narrower cells, VASP's r²SCAN+rVV10 gave the saddles' heights over their two ends within 0.008 eV of this program's on average (1.0% of their mean size), and 0.04 eV at worst."], "search": "The learned potential PET-MAD relaxed 72 starts, and then 32 changes to the lowest. Another learned potential relaxed the lowest again. DFT relaxed 5 of the proposed structures.", "reaction": "NO(g) → NO*", "its_energy_eV": {"covered": {"rev-vdW-DF2": -2.95, "r²SCAN+rVV10": -3.03, "optB88-vdW": -2.96, "RPBE": -1.9, "range": "1.13 eV, 42% of their mean size (0.08 eV without RPBE)", "signs": "agree"}, "clean": {"rev-vdW-DF2": -2.86, "r²SCAN+rVV10": -2.9, "optB88-vdW": -2.79, "RPBE": -2.18}}, "rise_from_the_clean_face_eV": {"rev-vdW-DF2": -0.09, "r²SCAN+rVV10": -0.13, "optB88-vdW": -0.17, "RPBE": 0.28, "range": "0.45 eV, 269% of their mean size (0.08 eV without RPBE)", "signs": "differ, but only by RPBE's"}, "in_rev-vdW-DF2": {"bonded": "N to 3 Ru", "bonded_on_the_clean_face": "N to 3 Ru", "bonds_to_the_slab_Å": {"N1–Ru(s)": [2.01, 2.04, 2.05]}, "own_bonds_Å": {"N1–O2": 1.25}, "bader_charge_e": -0.79, "bader_charges_e": {"N1": -0.29, "O2": -0.51}, "work_function_eV": {"the_layer_alone": 3.69, "with_it": 3.98}, "wavenumbers_cm-1": "146 215 322 410 498 1306", "to_the_nearest_spectators_Å": ["O2–H(l) 2.21", "O2–H(l) 2.58", "O2–H(l) 2.72"], "structure_Å": "N1 0.00 0.00 1.28; O2 -0.23 -0.01 2.51; Ru(s) -1.30 -0.82 -0.03; Ru(s) 1.51 -0.76 0.12; Ru(s) 0.05 1.55 -0.05; H(l) 1.69 0.98 2.99; H(l) -2.78 -0.37 2.37; H(l) -1.55 -2.38 2.39"}, "run_times": ["a search for a fragment's layers with the learned potential PET-MAD (141 atoms): 2,943 s on 16 vCPUs (AMD EPYC).", "anneals by molecular dynamics, and relaxations with a learned potential, and not DFT (99 atoms): 108 s on one shared H100.", "relaxations with a learned potential, and not DFT, 2 runs (99 to 101 atoms): 2 s each on one shared H100.", "rev-vdW-DF2 relaxation of a slab in our DFT code, 10 runs (99 to 101 atoms): 63 to 210 s each on 16 vCPUs (AMD EPYC, Intel Xeon).", "rev-vdW-DF2 single point on a slab in our DFT code, with a search for lower electronic states, 4 runs (99 to 101 atoms): 37 to 516 s each on 16 vCPUs (AMD EPYC, Intel Xeon).", "a search for a fragment's poses with the learned potential PET-MAD (66 atoms): 95 s on 16 vCPUs (AMD EPYC).", "a search for a fragment's poses among spectators with the learned potential PET-MAD (101 atoms): 505 s on 16 vCPUs (AMD EPYC).", "r²SCAN+rVV10 single point on a slab in our DFT code, with a search for lower electronic states, 2 runs (99 to 101 atoms): 126 to 140 s each on 16 vCPUs (AMD EPYC).", "optB88-vdW single point on a slab in our DFT code, with a search for lower electronic states, 2 runs (99 to 101 atoms): 74 to 96 s each on 16 vCPUs (Intel Xeon).", "RPBE single point on a slab in our DFT code, with a search for lower electronic states, 2 runs (99 to 101 atoms): 62 to 64 s each on 16 vCPUs (Intel Xeon).", "rev-vdW-DF2 force constants of an adsorbate by finite differences in our DFT code (101 atoms): 507 s on 16 vCPUs (Intel Xeon)."]}